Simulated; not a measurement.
{"formula": "KInUCl6", "space_group": "P-31c", "property": "effective masses", "method": {"name": "r²SCAN+U without spin–orbit coupling or phonons, as the bare bands' conductivity masses, averaged over each edge's carriers at 300 K", "program": "The DFT code and BoltzTraP2 26.3.1"}, "notes": ["A carrier's mass is the harmonic mean over directions.", "The distance to the next band is the least at one k-point, among the states within 0.1 eV of the edge.", "A density-of-states mass is that of one band with both spins which would hold as many carriers.", "The moments are held in their order, which a real crystal may have lost at 300 K. Another order, even of nearly the same energy, can halve or double a heavy mass.", "Values are capped at 50 mₑ. A heavier mass is only rough, and the interpolation's noise can make it far too light.", "These masses can depend strongly on the U, and with the same U two codes differed by a quarter in one of our tests. Real carriers in such a crystal may hop as small polarons, which are left out.", "In reality an actinide's 5f bands are much changed by spin–orbit coupling and by correlation, which are left out, so the figures for any edge that is made of them are only a rough guide.", "Coordinates of k are in the reciprocal axes of the conventional cell.", "The remaining notes are on the crystal's structure and ground state.", "The ground state's moments on uranium are the spins alone, without the orbital moments that spin–orbit coupling brings. The real moments on uranium, and their order, may be quite different, or they may vanish.", "In our tests on UO₂, CeO₂ and CeF₃, the gap in r²SCAN+U was about 1 to 3 eV too narrow (against the measured gaps in Chen and Kaltsoyannis, J. Phys. Chem. C 126, 11426, 2022; Lukens et al., Chemical Science, 2023; and Itoh et al., Journal of Luminescence, 2009).", "With spin–orbit coupling a gap in r²SCAN+U is usually too narrow, so it needn't be nearer the real one than the gap without.", "r²SCAN+U can choose the wrong magnetic order, or give one to a crystal that really has none."], "caution": "Some of these results are doubtful; see the notes after them.", "structure": {"cell": {"a": 7.706, "c": 12.214}, "sites": [["K", "2b", 0, 0, 0], ["In", "2c", "1/3", "2/3", 0.25], ["U", "2d", "2/3", "1/3", 0.25], ["Cl", "12i", 0.0514, 0.3849, 0.6271]], "relaxed_in": "r²SCAN+U (U = 1 eV on uranium)", "starting_structure": "a calculated one from the Alexandria database"}, "values": {"electron_mass_mₑ": "over 50", "electron_masses_by_direction_mₑ": {"in the ab plane": "over 50", "along c": "over 50"}, "electron_density_of_states_mass_mₑ": 22, "effective_density_of_conduction_states_at_300_K_per_cm3": 2.5e+21, "conduction_bottom_at": "near k = (0.33, 0.33, 0.06)", "distance_to_the_next_conduction_band_of_its_spin_eV": 0.0, "distance_to_the_conduction_bottom_of_the_other_spin_eV": 0.89, "hole_mass_mₑ": 4.7, "hole_masses_by_direction_mₑ": {"in the ab plane": 3.3, "along c": 33}, "hole_density_of_states_mass_mₑ": 3.4, "effective_density_of_valence_states_at_300_K_per_cm3": 1.5e+20, "valence_top_at": "Γ", "distance_to_the_next_valence_band_of_its_spin_eV": 0.0, "distance_to_the_valence_top_of_the_other_spin_eV": 0.39}, "ground_state": {"method": "r²SCAN+U", "program": "dft", "energy_above_hull_meV_per_atom": 73, "magnetic_order": "ferromagnetic", "kind_of_order_is_decided_in_this_method": false}, "notes_on_the_results": {"notes": ["Electrons, whose edge lies at a point near k = (0.33, 0.33, 0.06): 260 mₑ in the ab plane and 150 along c, with a harmonic mean of 210. Their density-of-states mass, that of one band with both spins which would hold as many carriers as all their valleys do, is 21.6 mₑ. At the edge's own wavevector, the next band of its spin lies 0.03 eV higher. Among the states within 0.1 eV of the edge, that vertical distance falls to zero. The other spin's edge lies about 0.89 eV higher.", "The gap of these bands, 1.67 eV, is well under HSE06's, 2.93, so their edges may be other states than the real ones, or have other shapes.", "A check of the slopes at some points suggests that the interpolation makes the electrons about 11% too heavy.", "The remaining notes are on the crystal's structure and ground state.", "The magnetic order is undecided, since the lowest states are too close to rank with confidence. The spins lie 7.6 Å or more apart and hardly couple, so they would be paramagnetic at all but the lowest temperatures."], "on_the_method": {"known_error": "We have no test on magnets or on bands as narrow as its electrons' and holes', whose masses depend strongly on the functional and the U, and whose real carriers often hop as small polarons."}}, "run_times": {"this_property": ["r²SCAN+U single point with band energies, 4 runs (18 atoms, 75 k-points, spin-polarised): from 44 s (bands at 16 k-points) to 4.4 min (bands at 320 k-points) on 16 vCPUs (Intel Xeon), summing to 9.4 min.", "BoltzTraP2, band interpolation and Boltzmann transport (18 atoms, 12 bands, 85 irreducible k-points): 4 s on 4 vCPUs (AMD EPYC).", "Together these used 2.5 vCPU-hours."]}}